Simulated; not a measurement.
{"formula": "KIrZnH6", "space_group": "P312", "property": "elastic stiffness", "method": {"name": "r²SCAN, from the stresses under strains of about 1% with the atoms relaxed, at 0 K", "program": "dft", "known_error": "In our tests of r²SCAN on semiconductors and insulators without moments, the bulk modulus was typically 6% from the measured one (167 crystals), and the shear modulus 4%, mostly too high (57)."}, "notes": ["The constants are the independent ones, in Voigt's notation, with x along a and y in the plane of a and b.", "The first three moduli are a polycrystal's, as Hill's means of Reuss's and Voigt's bounds, and they give the sound speeds and the Debye temperature. The hydrostatic bulk modulus is a single crystal's, in the limit of zero pressure. The minimum conductivity is Cahill's estimate of what vibrations alone would carry in the same solid fully disordered, at high temperature, and isn't the crystal's.", "An elastically stable crystal can still have unstable vibrations.", "The values leave out spin–orbit coupling.", "The remaining notes are on the crystal's structure and ground state.", "The gap in r²SCAN is typically 20 to 30% too narrow, by our tests.", "With spin–orbit coupling a gap in r²SCAN is usually too narrow, so it needn't be nearer the real one than the gap without."], "caution": "Some of these results are doubtful; see the notes after them.", "structure": {"cell": {"a": 4.606, "c": 5.842}, "sites": [["K", "1a", 0, 0, 0], ["Ir", "1d", "1/3", "2/3", 0.5], ["Zn", "1f", "2/3", "1/3", 0.5], ["H", "6l", 0.0491, 0.3747, 0.3291]], "relaxed_in": "r²SCAN", "starting_structure": "a calculated one from the Alexandria database"}, "values": {"bulk_modulus_GPa": 40.9, "shear_modulus_GPa": 15.7, "young_modulus_GPa": 41.7, "poisson_ratio": 0.33, "elastically_stable": true, "elastic_constants_GPa": {"C11": 96.8, "C12": 49.0, "C13": 15.0, "C33": 50.7, "C44": 7.3, "C15": 0.9}, "density_g_per_cm3": 4.68, "hydrostatic_bulk_modulus_GPa": 37.1, "bulk_modulus_bounds_GPa": [37.1, 44.7], "shear_modulus_bounds_GPa": [12.6, 18.7], "universal_anisotropy_index": 2.6, "bulk_over_shear_modulus": 2.61, "young_moduli_along_x_y_z_GPa": [70.6, 70.6, 47.6], "linear_compressibilities_along_x_y_z_per_TPa": [5.14, 5.14, 16.7], "longitudinal_sound_speed_km_per_s": 3.63, "transverse_sound_speed_km_per_s": 1.83, "mean_sound_speed_km_per_s": 2.05, "debye_temperature_K": 267, "minimum_lattice_thermal_conductivity_W_per_m_K": 0.78}, "ground_state": {"method": "r²SCAN", "program": "dft", "energy_above_hull_meV_per_atom": 0, "magnetic_order": "none"}, "notes_on_the_results": {"notes": ["The crystal is so anisotropic that its polycrystal's shear modulus, and what follows from that, is only a rough guide."]}, "run_times": {"this_property": ["r²SCAN relaxation in a fixed cell for the elastic constants, 4 runs (9 atoms, 245 k-points): from 8 s (5 steps) to 17 s (6 steps) on 16 vCPUs (Intel Xeon), summing to 48 s.", "r²SCAN relaxation in a fixed cell for the elastic constants (9 atoms, 245 k-points, 1 step): 13 s on 4 vCPUs (Intel Xeon).", "Together these used 14 vCPU-minutes."]}}